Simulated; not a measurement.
{"material": "amorphous Hf₅₅Ta₂₇Si₁₈ oxide", "nominal_atomic_percent": {"Hf": 17.54, "O": 68.1, "Si": 5.74, "Ta": 8.61}, "how_its_cells_were_made": "The learned potential PET-MAD-S 1.6 cooled 6 melts of about 100 atoms (starting temperature 4200 to 4500 K) at 92 to 99 K/ps, with its pressure corrected to DFT's, to 45% of their starting temperature, and then to 300 K in a few ps. VASP, in r²SCAN+rVV10 without spin, then relaxed each glass's atoms and volume at 0 K. Springs kept the hot anions from pairing. So fast a quench leaves more disorder than a real glass has, and the composition may really crystallise or unmix.", "cell": "Number 3 of 6. One cell's values scatter about the glass's.", "atoms_in_the_cell": {"Hf": 18, "O": 71, "Si": 5, "Ta": 10}, "structure": {"method": "A learned potential's quench, last relaxed in r²SCAN+rVV10 by our DFT code.", "cubic_cell_side_angstrom": 11.03, "positions_angstrom": {"Hf": [[2.12, 4.32, 8.04], [7.25, 3.14, 7.39], [7.11, 6.58, 7.31], [0.65, 6.95, 9.82], [0.3, 0.41, 3.86], [9.95, 4.36, 8.67], [3.07, 10.07, 2.62], [8.62, 1.07, 9.27], [10.06, 2.38, 0.88], [8.46, 10.7, 5.72], [9.29, 5.07, 2.68], [10.89, 3.33, 5.71], [9.58, 8.22, 1.6], [2.82, 9.47, 5.95], [5.88, 8.4, 4.4], [4.13, 6.33, 9.29], [5.88, 4.87, 4.47], [4.69, 2.21, 9.23]], "O": [[6.39, 2.51, 4.47], [0.48, 3.0, 7.86], [7.9, 4.35, 4.06], [7.96, 8.81, 4.57], [6.05, 6.57, 9.09], [8.73, 9.96, 1.84], [6.77, 2.35, 9.2], [2.1, 7.66, 5.71], [0.77, 1.71, 5.23], [8.32, 1.21, 0.37], [1.73, 10.61, 9.45], [10.49, 0.57, 8.34], [4.54, 0.44, 2.54], [0.2, 8.34, 8.44], [4.45, 0.22, 9.28], [2.93, 10.27, 0.5], [6.44, 10.43, 0.64], [2.95, 8.12, 2.34], [4.82, 2.61, 0.14], [4.02, 4.22, 9.03], [3.22, 5.89, 7.31], [2.31, 1.91, 9.63], [8.72, 6.35, 1.22], [4.02, 1.35, 5.13], [9.93, 1.45, 2.67], [10.87, 0.53, 0.07], [6.47, 10.6, 5.03], [8.99, 1.64, 5.11], [7.24, 0.94, 2.74], [1.27, 6.47, 0.99], [8.49, 3.38, 1.81], [10.26, 8.22, 10.76], [1.17, 2.59, 0.73], [6.49, 4.84, 6.44], [9.67, 2.79, 9.89], [9.78, 5.7, 10.16], [3.15, 4.13, 1.78], [1.59, 0.45, 2.16], [0.36, 8.39, 2.39], [1.44, 4.59, 5.9], [1.87, 10.96, 6.84], [6.01, 7.86, 6.35], [2.57, 7.64, 9.71], [4.23, 9.62, 4.51], [10.79, 4.36, 1.49], [4.04, 4.03, 5.27], [6.72, 4.87, 0.08], [4.85, 8.67, 10.6], [5.31, 2.48, 7.12], [1.82, 10.14, 4.25], [8.38, 7.42, 8.81], [2.83, 2.5, 7.22], [3.67, 9.11, 7.79], [0.45, 5.62, 8.2], [1.71, 6.14, 3.56], [8.87, 9.47, 7.17], [7.01, 6.63, 4.09], [9.56, 6.95, 3.53], [10.09, 10.29, 4.76], [10.2, 3.75, 3.95], [4.22, 5.87, 0.16], [7.92, 4.85, 8.65], [4.46, 6.46, 4.56], [7.96, 1.13, 7.33], [7.23, 7.9, 0.2], [9.22, 3.66, 6.87], [1.7, 4.84, 10.09], [5.69, 8.61, 2.3], [8.55, 10.22, 9.79], [8.76, 6.7, 6.12], [5.65, 4.34, 2.58]], "Si": [[4.02, 2.63, 6.11], [8.45, 7.27, 4.67], [6.01, 8.85, 0.73], [7.71, 0.09, 1.36], [1.58, 7.31, 2.4]], "Ta": [[3.51, 9.65, 9.59], [1.64, 0.72, 0.18], [1.6, 4.49, 0.9], [2.73, 5.98, 5.29], [9.5, 8.93, 8.81], [7.85, 6.19, 10.42], [1.24, 1.07, 8.12], [5.51, 0.83, 4.05], [8.31, 2.48, 3.6], [5.01, 4.31, 0.87]]}}, "density": {"method": "The volume that VASP's r²SCAN+rVV10 gave after the learned potential's quench.", "known_error": "It was 4% from the measured density (root mean square) in 45 oxide glasses and dense films.", "g_per_cm3": 7.79}, "thermal_conductivity": {"method": "Calculated by the harmonic theory of Allen and Feldman, in r²SCAN+rVV10 without spin, by our plane-wave PAW DFT code. That relaxed the cell's atoms again at its volume, to 0.003 eV/Å, and found its force constants by perturbation theory, at 500 eV and Γ. They were interpolated to 4×4×4 wavevectors, with the long-ranged forces of the Born charges. A mode's diffusivity sums its couplings to the others by the heat flux, and we gave that sum's delta function a Gaussian's standard deviation of 1.1 meV, which is four spacings of the lower half of the modes. The modes have Bose–Einstein statistics, and the structure is frozen at every temperature. Anharmonicity, the long free paths of sound waves, any electrons' heat and a film's interfaces are left out.", "known_error": "It usually reads low, and it failed its check on films. For about 55 bulk oxide glasses at room temperature, it gave a median 0.8 of the measured value, and 0.65 to 1.1 for eight in ten. About a quarter of those were measured as diffusivities, which we multiplied by our own heat capacities. For 19 oxide and nitride films the median was 0.8 too, but that range was 0.5 to 1.6, and it predicted the changes between one laboratory's films no better than assuming none. In–Zn and In–Ga–Zn oxides read 0.45 to 0.75, and no oxide of Hf or Zr could be checked. Other temperatures are nearly unchecked, and the cold values can be much lower still, as Si₃N₄'s was at 100 K.", "at_300_k_w_per_m_k": 0.688, "along_x_y_and_z_at_300_k_w_per_m_k": [0.657, 0.684, 0.723], "by_temperature_w_per_m_k": {"100 K": 0.354, "150 K": 0.475, "200 K": 0.567, "250 K": 0.636, "300 K": 0.688, "400 K": 0.758, "500 K": 0.799, "600 K": 0.824}}, "dielectric_response": {"method": "Perturbation theory in r²SCAN+rVV10 by our DFT code, on a shifted 2×2×2 mesh, with the ions' part from the harmonic modes at Γ. One soft mode can dominate that part in a cell.", "known_error": "These weren't themselves checked against measurements. In 356 oxide cells both constants were a median 2% above those of a method in VASP, whose static constant erred by about 25% against measured oxides. That one was 1.6 to 1.8 times too high for five of nine films with much La or Zr, and only 0.4 to 0.6 of the four highest measured constants, those of Nb₂O₅, SrTa₂O₆, LaLuO₃ and a bismuth borate.", "electronic_dielectric_constant": 3.99, "static_dielectric_constant": 14.8, "mean_born_charges_e": {"Hf": 4.98, "O": -2.32, "Si": 3.71, "Ta": 5.68}}, "run_times": ["r²SCAN+rVV10 relaxation, perturbation theory with a field and Allen–Feldman sums in our DFT code (104 atoms): 802 s on 16 vCPUs (AMD EPYC)."]}